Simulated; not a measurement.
{"formula": "Bi2NiCoO6", "space_group": "P2_1/c", "property": "surface energy and work function", "of": {"face": "(1 0 -1)", "termination": "2 O, with O at 0.54 Å beneath it as cut"}, "method": {"name": "r²SCAN on a slab", "program": "dft", "known_error": "In our r²SCAN tests on four faces of Fe and Ni, work functions were 0.25 to 1.0 eV too low, and Fe's mean surface energy matched measurement; other magnets' are untested."}, "notes": ["The slab was started in the crystal's magnetic order, and no other was tried at the face.", "The surface stress is rough: in our test on one face of a metal, it went from 0.8 to 1.9 N/m with the mesh and the thickness.", "The moments are sizes, for each element's outermost atoms, however deep those lie. Each is within a sphere whose radius is about 0.4 of its atom's shortest bond, so a change in that bond at the face changes the value by that alone.", "The cut breaks 14.2 Bi–O (2.27 to 2.63 Å), 4.7 Co–O (1.92 Å) and 4.7 Ni–O (2.07 Å) bonds per nm², for the two new faces together.", "In r²SCAN+U (U = 2.4 eV on Ni and 2.3 eV on Co) the crystal is a metal. Here it's relaxed and cut without the U, which our slabs keep only for closed shells, or for magnets with a clear gap. The slab's d or f electrons may still have settled in other orbitals than the crystal's, which isn't checked directly.", "The slab's atoms weren't shaken in DFT, so any distortion that orders the orbitals at the face may have been missed. In our tests with a U on six faces whose ions have a choice of orbitals, shaking lowered two surface energies, by 12 and 23%.", "The slab is bare and stoichiometric. A learned potential (PET-OMat) chose its cut and starting positions, from which r²SCAN relaxed it. A reconstruction may have been missed, and no other thickness was tried.", "The values leave out spin–orbit coupling.", "The remaining notes are on the crystal's structure and ground state.", "Without a U, r²SCAN can turn an insulating oxide or halide with moments into a metal.", "r²SCAN can give a metal moments that are too large, or that the real one lacks, and can choose the wrong order."], "caution": "Some of these results are doubtful; see the notes after them.", "structure": {"cell": {"a": 5.3, "b": 5.573, "c": 9.237, "beta": 124.83}, "sites": [["Bi", "4e", 0.236, 0.059, 0.7462], ["Ni", "2a", 0, 0, 0], ["Co", "2d", 0.5, 0, 0.5], ["O", "4e", 0.1631, 0.188, 0.4603], ["O", "4e", 0.2629, 0.7137, 0.4513], ["O", "4e", 0.3518, 0.0313, 0.2585]], "relaxed_in": "r²SCAN", "starting_structure": "a calculated one from the Alexandria database", "slab": {"atoms": 40, "thickness_A": 10.6, "surface_cell": {"a": 5.57, "b": 7.58, "gamma": 90.0}}}, "values": {"surface_energy_J_per_m2": 0.9, "work_function_eV": null, "tensile_surface_stress_averaged_over_directions_N_per_m": -0.1, "outer_atoms_move_out_from_slab_middle_A": {"O": -0.19}, "moment_within_spheres_of_topmost_atoms_μB": {"Ni": 0.77}, "their_moment_within_spheres_in_the_crystal_μB": {"Ni": 1.52}}, "ground_state": {"method": "r²SCAN", "program": "dft", "energy_above_hull_meV_per_atom": 50, "magnetic_order": "ferromagnetic"}, "notes_on_the_results": {"notes": ["The crystal has next to no gap, but the slab has one of 0.23 eV, and its Fermi level is taken at the middle of that. So its levels are unreliable, and aren't given as values."]}, "run_times": {"this_property": ["The learned potential PET-OMat, first guess at the structure, which DFT may not use (20 atoms): 10 s on 4 vCPUs (AMD EPYC).", "The learned potential PET-OMat, screening and relaxations of candidate slabs, 3 runs (at most 96 atoms): from 97 s (1 face) to 4.6 min (14 faces) on 16 vCPUs (AMD EPYC), summing to 8.1 min.", "r²SCAN relaxation in a fixed cell, 3 runs (40 atoms, spin-polarised, cell with vacuum): from 1.8 min (35 k-points, 7 steps) to 2.4 min (35 k-points, 10 steps) on 16 vCPUs (AMD EPYC), summing to 6.4 min.", "r²SCAN single point, 6 runs (spin-polarised): from 53 s (20 atoms, 990 k-points) to 5.7 min (20 atoms, 1,040 k-points) on 16 vCPUs, summing to 15 min.", "r²SCAN single point with band energies, 2 runs (40 atoms, spin-polarised, cell with vacuum): 3.1 min (88 k-points, bands at 29 k-points) and 13 min (80 k-points, bands at 22 k-points) on 16 vCPUs.", "Together these used 12 vCPU-hours.", "These runs were for 3 cuts of its faces together."]}}